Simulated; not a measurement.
{"formula": "C16H12Ca3N2O16", "space_group": "P-1", "property": "refractive index and optical absorption", "method": {"name": "r²SCAN+rVV10 by independent particles, moved to HSE06's gap, without excitons, local fields, phonons or spin–orbit coupling", "program": "dft", "known_error": "In our tests on 54 crystals with direct gaps over 1.2 eV, it missed the refractive index measured below the gap by 3% on average, while Abbe numbers were about a quarter too high, and absorption near the edge was often only half the measured."}, "notes": ["Local fields, which are strong in a molecule or a molecular ion, would lower the index most along its bonds, and can halve the birefringence, though they hardly changed a carbonate's.", "The remaining notes are on the crystal's structure and ground state.", "The gap in r²SCAN+rVV10 is typically 20 to 30% too narrow, by our tests."], "structure": {"cell": {"a": 6.642, "b": 8.604, "c": 10.002, "alpha": 108.58, "beta": 99.48, "gamma": 98.48}, "sites": [["Ca", "1a", 0, 0, 0], ["Ca", "2i", 0.4442, 0.4418, 0.6706], ["C", "2i", 0.0754, 0.6053, 0.3471], ["C", "2i", 0.1562, 0.7916, 0.4182], ["C", "2i", 0.1711, 0.8707, 0.5655], ["C", "2i", 0.2168, 0.8868, 0.3365], ["C", "2i", 0.2556, 0.0418, 0.6266], ["C", "2i", 0.291, 0.0589, 0.4066], ["C", "2i", 0.2855, 0.139, 0.7856], ["C", "2i", 0.3501, 0.1754, 0.328], ["O", "2i", 0.0855, 0.7365, 0.9418], ["O", "2i", 0.0962, 0.4571, 0.6363], ["O", "2i", 0.1901, 0.5265, 0.2737], ["O", "2i", 0.2139, 0.0639, 0.8614], ["O", "2i", 0.2991, 0.1169, 0.192], ["O", "2i", 0.3819, 0.2905, 0.8301], ["O", "2i", 0.4464, 0.3234, 0.4046], ["O", "2i", 0.4666, 0.6621, 0.8919], ["N", "2i", 0.315, 0.133, 0.5487], ["H", "2i", 0.0198, 0.3563, 0.1326], ["H", "2i", 0.1228, 0.8003, 0.6317], ["H", "2i", 0.2196, 0.7135, 0.9212], ["H", "2i", 0.2057, 0.8284, 0.2214], ["H", "2i", 0.4459, 0.2418, 0.1185], ["H", "2i", 0.4724, 0.3369, 0.0106]], "relaxed_in": "r²SCAN+rVV10", "starting_structure": "a measured one from the Crystallography Open Database"}, "values": {"refractive_index_at_long_wavelengths": 1.7, "electronic_permittivity": 2.88, "refractive_index_at_589_nm": 1.73, "refractive_index_at_589_nm_by_polarisation": {"at 25° from a": 1.53, "at 16° from c": 1.81, "at 29° from b": 1.84}, "birefringence_at_long_wavelengths": 0.273, "birefringence_at_589_nm": 0.304, "abbe_number": 27, "onset_of_direct_absorption_at_1_per_μm_eV": 4.41, "onset_above_band_gap_eV": 0.13, "onset_of_direct_absorption_at_10_per_μm_eV": 4.96, "direct_absorption_at_589_nm_per_μm": 0, "efficiency_of_an_ideal_solar_cell_0.5_μm_thick_by_direct_absorption_percent": 0.0}, "ground_state": {"method": "r²SCAN+rVV10", "program": "dft", "energy_above_hull_meV_per_atom": 135, "magnetic_order": "none"}, "notes_on_the_results": {"notes": ["Every transition is moved up by 1.05 eV, which makes the least direct gap 4.31 eV, as in HSE06. The band gap in HSE06 is 4.28 eV, and without phonons nothing is absorbed between the two.", "The transition across r²SCAN+rVV10's least direct gap, at Γ, is forbidden or nearly so: its Kane energy 2|p|²/m is under 0.01 eV. The first transition at that point whose mean Kane energy is 1 eV or more lies 1.08 eV higher.", "Some polarisation reaches 1 per μm at 4.38 eV, and at 4.69 eV all of them do, a spread of 0.31 eV. The first polarisation lies at 40° from b and the last at 24° from a, 85° apart.", "Up to 11 eV, the mean ε₂, smoothed, has peaks of 3.8 at 5.4 eV, 2.0 at 6.5 eV, 1.2 at 7.9 eV and 1.5 at 9.4 eV.", "The onsets share the error of HSE06's gap. In our tests on crystals other than halides to which it gave 4 to 6 eV, HSE06 missed 14 measured band gaps by 0.4 eV on average, nearly always too narrow, and 28 edges of absorption by as much, either way."]}, "run_times": {"this_property": ["HSE06 single point with band energies (49 atoms, 12 k-points, bands at 6 k-points): 39 s on 16 vCPUs (AMD EPYC).", "r²SCAN+rVV10 single point with independent-particle optics, 2 runs (49 atoms, 45 k-points): 35 s (1 k-point for the optics, 85 empty bands) and 9.2 min (138 empty bands) on 16 vCPUs (AMD EPYC).", "Together these used 2.8 vCPU-hours."]}}